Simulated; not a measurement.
{"property": "adsorption energy", "adsorbate": "acetone", "adsorbate_name": "acetone", "adsorbate_formula": "C3H6O", "surface": "bare NiAl(110)", "series": ["Adsorption of acetone on bare silicides and aluminides, changing the compound"], "definition": "The energy of the slab with one adsorbate, less those of the relaxed clean slab and the free adsorbate, so that a negative one means binding. It has no zero-point, thermal or spin–orbit term.", "method": "Plane-wave PAW DFT, with a dipole correction and Gaussian smearing of 0.2 eV, extrapolated to none. r²SCAN+rVV10 relaxed the slabs at a cutoff of 570 eV with a shifted 2×2 mesh, and their energies are single points with a Γ-centred 3×3 mesh. rev-vdW-DF2 and vdW-DF2 each relaxed the lowest structure and its references again, with no search of its own (so a looser form may be lower in it) and with the slab scaled to its own lattice, at 510 eV (570 for vdW-DF2). The free adsorbate is in a box, at Γ with 0.01 eV of smearing, relaxed from a conformer that the learned potential OrbMol chose. The DFT code's cutoffs are the middle of a smooth edge, and its single points have its search for lower electronic states. The slab's runs have no spin.", "slab": "The slab was cut from the bulk crystal, with 4 atomic layers. The lowest 2 are held at the bulk's places. Its cell has 32 Ni and 32 Al, and one adsorbate on one side, which is 1.08 per nm².", "search": "The learned potential PET-MAD with D3 and another learned potential proposed poses from 240 starts and 48 further moves. DFT took a few steps in 10 trials, and went on to relax 4. The search was for the whole molecule, and didn't look for its reactions, whose products may lie much lower. Starts were put in contact, so a barrier may lie between the gas and a structure here.", "known_errors": "Against 16 measured energies of NH₃ and small organic molecules on Cu, Ag, Au and Pt, r²SCAN+rVV10 failed our check. It missed them by 0.22 eV on average (31% of their mean), always binding too strongly, and changes between like cases by 0.22 eV (42%). The other methods' errors in the energies were 11% in rev-vdW-DF2, 34% in vdW-DF2 and 55% in RPBE (4 cases). Against the RPA on its own structures, on Cu, Ru, Mo and TiN, r²SCAN+rVV10 bound molecules more strongly by 0.42 eV on average (44%, in 38 cases), and atoms and radicals by 0.45 eV (12%, in 17). rev-vdW-DF2 did so by 21% and 13%. In 70 random cases, two searches that were at least as thorough as this one differed by over 0.05 eV in five (by up to 1.2 eV, or about 50%), and in a sixth only one of them found a minimum with the molecule whole. So a lower structure is missed in a few per cent or more. In 25 cases, 1.3 to 2 times the area moved the energy by 0.02 eV on average (1%), and 0.19 at most. On ten metallic faces two more held layers moved CO's and O's energies by 0.06 eV on average (2%), and by 0.13 at most.", "adsorption_energy_eV": {"r²SCAN+rVV10": -0.91, "rev-vdW-DF2": -0.81, "vdW-DF2": -0.4}, "agreement": "The 3 functionals agree on the sign. They span 0.51 eV, or 56% of r²SCAN+rVV10's value.", "log10_of_the_desorption_rate_per_s": {"about": "Only an estimate, which takes the binding energy for the barrier. Its prefactor of 1e16 per second is assumed, and could be off by two or three powers of ten. Each 0.1 eV of error in the energy is about another, and r²SCAN+rVV10 mostly binds too strongly, so the true rate is probably higher, and may lie outside the range. A reaction may come first.", "150 °C": {"r²SCAN+rVV10": 5, "range_over_the_functionals": [5, 11]}, "300 °C": {"r²SCAN+rVV10": 8, "range_over_the_functionals": [8, 12]}}, "in_r²SCAN+rVV10": {"geometry": {"about": "A bond here is a distance within 0.4 Å of the sum of two covalent radii, or 0.3 Å with H.", "binding": "1 of its C is bonded to 1 Ni of the surface; its O is bonded to 2 Al of the surface.", "bonds_to_the_surface": {"adsorbate C (which had bonds to 2 C and 1 O) to surface Ni": {"ang": [1.96], "bond_index_ICOBI": [0.49]}, "adsorbate O (which had bonds to 1 C) to surface Al": {"ang": [1.92, 1.92], "bond_index_ICOBI": [0.43, 0.43]}}, "height_of_its_lowest_O_over_the_outermost_Al_and_Ni_ang": 1.41, "its_most_changed_bonds_free_and_adsorbed_ang": {"C–O": [[1.21, 1.48]]}, "angles_free_and_adsorbed_deg": {"at its bonded C": [[116.2, 121.9, 121.9], [108.9, 109.0, 109.4]]}, "largest_move_in_the_slab_but_for_H_ang": {"Ni": 0.39}, "shortest_distance_to_its_periodic_images_ang": 7.1}, "parts_of_the_energy_eV": {"straining_the_slab": 0.47, "straining_the_adsorbate": 2.96, "joining_the_two_in_those_shapes": -4.34}, "rVV10's_term_within_the_whole_eV": -0.37, "bader_charges_e": {"net_on_the_adsorbate's_atoms": -1.15, "at_its_closest_bonds_before_and_after": {"adsorbate C (which had bonds to 2 C and 1 O)": [1.08, 0.24], "surface Ni": [-1.81, -1.22], "adsorbate O (which had bonds to 1 C)": [-1.19, -1.43], "surface Al": [1.51, 1.86]}}, "dipole_of_the_free_adsorbate_debye": 3.07, "work_function_clean_and_covered_eV": [4.87, 4.3], "d_band_centre_of_the_clean_site_from_the_fermi_level_eV": {"Ni": -1.65}, "other_relaxed_structures": [{"binding": "Its O is bonded to 1 Al of the surface.", "closest_bonds": ["adsorbate O (which had bonds to 1 C) to surface Al, 1.92 Å"], "energy_from_the_same_zero_eV": -0.8}], "structure": {"about": "In Å, from the slab's nearest atom, with z along the outward normal.", "cell_ang": [[11.43, 0.0, 0.0], [-5.715, 8.082, 0.0], [0.0, 0.0, 27.0]], "adsorbate": ["C -2.63 -1.91 2.67", "C -1.39 -1.72 1.82", "C -0.16 -1.91 2.68", "O -1.39 -0.35 1.27", "H -2.68 -2.94 3.03", "H -2.58 -1.24 3.54", "H -3.56 -1.70 2.13", "H -0.21 -1.25 3.55", "H 0.77 -1.71 2.14", "H -0.11 -2.95 3.03"], "nearest_atoms_of_the_slab": ["Al 0.00 0.00 0.00", "Al -2.79 0.00 0.00", "Ni -1.39 -2.38 -0.03", "Ni -4.28 -2.05 -0.25", "Ni 1.50 -2.05 -0.25", "Ni -1.39 2.08 -0.33", "Al 0.08 -4.18 -0.07", "Al -2.86 -4.19 -0.07", "Ni -1.39 -0.01 -2.13", "Al -5.67 -0.04 -0.04", "Al 2.88 -0.04 -0.04", "Al 2.89 -4.07 -0.04", "Al -5.68 -4.07 -0.05"]}}, "as_the_other_functionals_relaxed_it": {"rev-vdW-DF2": {"lattice_longer_by_percent": 0.8, "bond_from_its_C_to_Ni_ang": 1.98}, "vdW-DF2": {"lattice_longer_by_percent": 2.8, "bond_from_its_C_to_Ni_ang": 2.02}}, "orbital_levels_from_the_vacuum_eV": {"about": "An empty level within 1.2 eV of the vacuum is left out.", "r²SCAN+rVV10": {"free_adsorbate": {"highest_filled": -5.9, "lowest_empty": -1.28}}}, "runs_below": "They are those on the slab with its adsorbate, and any that ran out of memory. The references' had like inputs, and are left out with their warnings. The first steps were stopped after six on purpose, which the DFT code can call a failure.", "run_times": ["relaxations with a learned potential, and not DFT (74 atoms): 44 s on one shared H100.", "search for poses with the learned potential PET-MAD-S 1.6.0 and D3 (74 atoms): 562 s on 16 vCPUs (Intel Xeon).", "r²SCAN+rVV10 first steps from several poses in the DFT code, 3 runs (74 atoms): 288 to 906 s each on 8 vCPUs (AMD EPYC, Intel Xeon).", "r²SCAN+rVV10 relaxation, 3 runs (74 atoms): 50 to 557 s each on 8 vCPUs (AMD EPYC, Intel Xeon).", "r²SCAN+rVV10 single point, 3 runs (74 atoms): 214 to 448 s each on 8 vCPUs (AMD EPYC, Intel Xeon).", "rev-vdW-DF2 relaxation (74 atoms): 196 s on 8 vCPUs (Intel Xeon).", "rev-vdW-DF2 single point (74 atoms): 83 s on 8 vCPUs (Intel Xeon).", "vdW-DF2 relaxation (74 atoms): 238 s on 8 vCPUs (Intel Xeon).", "vdW-DF2 single point (74 atoms): 79 s on 8 vCPUs (AMD EPYC)."]}